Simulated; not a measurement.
{"material": "bilayer Al₂Si₂O₅(OH)₄ (group 1)", "family": "bilayers of layered halides, oxides and other crystals", "design": {"layer": "Al2Si2O5(OH)4 (group 1)"}, "joint": "bilayer Al₂Si₂O₅(OH)₄ (group 1)", "method": "Two layers in vacuum, at 0 K, with their atoms and lattice relaxed in r²SCAN+rVV10 (PAW, 500 eV, and 700 eV for the lattice). They are also pressed up to 1.2 Å closer and relaxed again, and the lower minimum is kept. Stiffnesses are those between the layers' centres of mass, with each plane of atoms free to move as a whole, and that for shear is the mean of two directions. The parted layers keep the joint's lattice. Where a crystal has two unlike gaps that alternate, only one is calculated. What is given for one layer is the bottom one's, and the top one may differ. A gap under 0.05 eV is given as 0. None is given unless r²SCAN+rVV10's runs agree in each atom's moment and in the direct gap at the zone's centre, and HSE06 keeps the atoms' spins. Nothing outside screens the layers' dipole, so a thick crystal's joint may differ. No other stacking, magnetic order or charge-density wave is sought. The band gaps weren't checked against measurements.", "check_against_measurements": {"summary": "The gap was compared with those of 43 bulk crystals (Crystallography Open Database), 36 of them with halogens outermost. On the 40 that gave a value it was 0.02 Å too wide on average, and 0.11 Å off in a change between two of them, against 1.0 Å for predicting none. Only three had gaps under 2 Å, which came out about 0.16 Å too narrow, and without them the error is 0.09 Å against 0.46. All but one had at most 8 atoms in a layer's cell, as only half of the list does. The comparison leaves out hydroxides, which are unchecked, and five layers with pnictogens outermost that had been compared earlier, one of which was 1.1 Å wider than its bulk crystal. The stiffnesses were compared with 13 crystals' each, nearly all from a bulk crystal's elastic constants or vibrations, which needn't be a bilayer's. A change in the shear stiffness was off by a factor of 2.3, against 2.7 for predicting none, and one in the normal stiffness by a factor of 2.6, which is no better than predicting none. Without that same pnictogen the factors are 1.5 and 1.9. The work of separation is unchecked.", "properties": {"gap between the layers": {"bar": "met", "least_change_taken_as_resolved": "0.35 Å"}}, "failed": {"normal stiffness": "an error in a change of 0.96 in the logarithm, against a bar of 0.25 and 0.88 for predicting no change"}}, "caution": "Some of these results are doubtful; see the notes after them.", "start": "The layers began as they lie in a measured crystal, of space group 1 (the Crystallography Open Database's entry 9009234; Bish, Clays and Clay Minerals, 1993). Their gap began at 1.86 Å. Once relaxed, they were pressed 1.2 Å closer and relaxed again, which led to the same energy, within 0.002 J/m².", "spins": "The calculation has no spin polarisation.", "k_mesh": [12, 12], "values": {"normal_stiffness_GPa_per_nm": 102.0, "breathing_mode_per_cm": 55.5, "breathing_mode_share_of_rigid_motion": 0.97, "shear_stiffness_GPa_per_nm": 33.9, "shear_modes_per_cm": [29.8, 32.6], "gap_between_outermost_nuclei_angstrom": 1.649, "nearest_atoms": "H–O", "nearest_distance_angstrom": 2.25, "work_of_separation_J_per_m2": 0.332, "rigid_pull_angstrom_and_J_per_m2": [[-0.3605, 0.1189], [-0.1805, 0.0234], [-0.0005, 0.0], [0.1795, 0.0144], [0.3595, 0.046], [0.5395, 0.0832], [0.7195, 0.1201], [0.8995, 0.1538], [1.0795, 0.1831]], "one_layer_as_it_lies_in_the_joint": {"method": "HSE06 without spin–orbit coupling", "band_gap_eV": 6.76}, "bilayer": {"method": "HSE06 without spin–orbit coupling", "band_gap_eV": 4.27}}, "structure_before_relaxing": {"lattice_angstrom": [[5.152, 0.0, 0.0], [-2.5911, 4.4716, 0.0], [0.0, 0.0, 27.0]], "symbols": ["Al", "Al", "O", "O", "Si", "O", "O", "O", "O", "Si", "H", "H", "O", "O", "O", "H", "H", "Al", "Al", "O", "O", "Si", "O", "O", "O", "O", "Si", "H", "H", "O", "O", "O", "H", "H"], "positions_angstrom": [[0.0, 0.0, 10.615], [-0.03, 2.966, 10.622], [1.573, 3.206, 11.642], [-0.593, 1.485, 11.61], [0.698, 1.593, 7.944], [0.616, 1.496, 9.557], [-1.007, 4.236, 11.627], [0.942, 4.271, 9.616], [-1.635, 3.172, 9.572], [-1.791, 3.13, 7.967], [1.806, 2.784, 12.491], [4.206, 1.401, 12.519], [2.148, 2.169, 7.512], [-0.449, 2.521, 7.298], [0.6, 0.11, 7.305], [-0.826, 4.452, 12.569], [3.047, 0.643, 9.623], [1.817, 2.686, 17.748], [4.378, 1.181, 17.755], [0.829, 1.42, 18.775], [1.224, 4.171, 18.744], [2.514, 4.279, 15.077], [2.432, 4.182, 16.691], [3.401, 2.451, 18.761], [0.197, 2.485, 16.749], [2.772, 1.387, 16.705], [2.617, 1.344, 15.1], [1.061, 0.999, 19.624], [0.87, 4.087, 19.653], [1.404, 0.383, 14.645], [3.958, 0.736, 14.431], [2.417, 2.796, 14.438], [3.582, 2.667, 19.702], [-0.289, 3.329, 16.756]], "layer": [0, 0, 0, 0, 0, 0, 0, 0, 0, 0, 0, 0, 0, 0, 0, 0, 0, 1, 1, 1, 1, 1, 1, 1, 1, 1, 1, 1, 1, 1, 1, 1, 1, 1]}, "structure": {"lattice_angstrom": [[5.0881, 0.0129, 0.0], [-2.5478, 4.4344, 0.0], [0.0, 0.0, 27.0]], "symbols": ["Al", "Al", "O", "O", "Si", "O", "O", "O", "O", "Si", "H", "H", "O", "O", "O", "H", "H", "Al", "Al", "O", "O", "Si", "O", "O", "O", "O", "Si", "H", "H", "O", "O", "O", "H", "H"], "positions_angstrom": [[0.505, 0.681, 10.75], [0.512, 3.621, 10.744], [2.133, 3.798, 11.746], [-0.178, 2.15, 11.754], [1.258, 2.205, 8.051], [1.09, 2.147, 9.674], [-0.454, 4.882, 11.767], [1.477, 4.888, 9.739], [-1.072, 3.837, 9.678], [-1.216, 3.726, 8.059], [2.736, 3.056, 11.859], [5.15, 2.183, 12.686], [2.767, 2.628, 7.671], [0.194, 3.242, 7.435], [0.973, 0.735, 7.443], [0.118, 5.594, 12.063], [3.599, 1.163, 9.251], [1.125, 2.065, 17.647], [3.699, 0.599, 17.642], [0.216, 0.723, 18.655], [0.474, 3.55, 18.631], [1.901, 3.619, 14.95], [1.709, 3.547, 16.571], [2.743, 1.903, 18.633], [-0.425, 1.831, 16.624], [2.123, 0.841, 16.576], [1.975, 0.702, 14.957], [0.713, -0.107, 18.68], [0.51, 3.545, 19.587], [0.892, -0.444, 14.613], [3.408, 0.257, 14.36], [1.585, 2.146, 14.335], [2.755, 1.896, 19.589], [-0.859, 2.569, 16.188]], "layer": [0, 0, 0, 0, 0, 0, 0, 0, 0, 0, 0, 0, 0, 0, 0, 0, 0, 1, 1, 1, 1, 1, 1, 1, 1, 1, 1, 1, 1, 1, 1, 1, 1, 1]}, "notes_on_the_results": {"warnings": ["The layers are polar. In r²SCAN+rVV10 their own field steps the vacuum level by 1.78 eV across one layer, and by 4.43 eV across the bilayer. Such a field shifts the levels on one side against those on the other, and so can narrow a band gap far below that of a thick crystal."]}, "run_times": ["r²SCAN+rVV10 relaxation of the lattice in the DFT code, 5 runs (34 atoms): 1,771 to 4,284 s each on 16 vCPUs (AMD EPYC, Intel Xeon).", "r²SCAN+rVV10 relaxation, with the dipole correction (34 atoms): 471 s on 16 vCPUs (AMD EPYC).", "r²SCAN+rVV10 relaxation, with the dipole correction, 2 runs (17 atoms): 607 to 867 s each on 8 vCPUs (Intel Xeon).", "r²SCAN+rVV10 single points, with the dipole correction, 22 runs (34 atoms): 119 to 670 s each on 16 vCPUs (AMD EPYC, Intel Xeon).", "r²SCAN+rVV10 and HSE06 band edges (17 atoms): 45 s on 32 vCPUs (AMD EPYC).", "r²SCAN+rVV10 and HSE06 band edges (34 atoms): 98 s on 60 vCPUs (Intel Xeon)."]}